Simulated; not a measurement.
{"formula": "Cs4SrH6", "space_group": "R-3c", "property": "electric field gradients and quadrupole couplings", "method": {"name": "r²SCAN+rVV10", "program": "dft", "known_error": "In our tests on 74 crystals, 83 quadrupole couplings of various elements lay typically 10% from the measured ones, and within 25% four times in five, though small ones can be far off."}, "notes": ["The gradients are for atoms at rest. Vzz is the tensor's principal value of largest size. A coupling is the size of eQVzz/h, for the isotope's tabulated quadrupole moment Q (Stone, IAEA, INDC(NDS)-0833, 2021). A site's number counts its element's sites in the structure's order.", "Our tests had no ²H.", "The remaining notes are on the crystal's structure and ground state.", "The gap in r²SCAN+rVV10 is typically 20 to 30% too narrow, by our tests."], "values": {"sites": {"Cs1": {"Vzz_1e21_V_per_m2": -11.0, "asymmetry": 0.0, "Vzz_axis": "along c", "isotope": "133Cs", "quadrupole_coupling_size_MHz": 0.916, "highest_NQR_line_MHz": 0.196}, "Cs2": {"Vzz_1e21_V_per_m2": -4.28, "asymmetry": 0.03, "Vzz_axis": "at 61° to the line to its nearest atom, an H", "isotope": "133Cs", "quadrupole_coupling_size_MHz": 0.355, "highest_NQR_line_MHz": 0.076}, "Sr": {"Vzz_1e21_V_per_m2": 0.28, "asymmetry": 0.0, "isotope": "87Sr", "quadrupole_coupling_size_MHz": 2.07, "highest_NQR_line_MHz": 0.345}, "H": {"Vzz_1e21_V_per_m2": 0.132, "asymmetry": 0.31, "isotope": "2H", "quadrupole_coupling_size_MHz": 0.0091, "highest_NQR_line_MHz": 0.0075}}}, "structure": {"cell": {"a": 11.797, "c": 14.938}, "sites": [["Cs", "6a", 0, 0, 0.25], ["Cs", "18e", 0.3604, 0, 0.25], ["Sr", "6b", 0, 0, 0], ["H", "36f", 0.0198, 0.1783, 0.4029]], "relaxed_in": "r²SCAN+rVV10", "starting_structure": "a calculated one from the Alexandria database"}, "ground_state": {"method": "r²SCAN+rVV10", "program": "dft", "energy_above_hull_meV_per_atom": 34, "magnetic_order": "none"}, "run_times": {"this_property": ["r²SCAN+rVV10 single point with electric field gradients (22 atoms, 80 k-points): 10 s on 16 vCPUs (Intel Xeon)."]}}